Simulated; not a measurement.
{"formula": "Ge4Te3S", "space_group": "P2/c", "property": "surface energy and band edges", "of": {"face": "(1 0 -1)", "termination": "Ge4Te3S, with Ge4Te3S at 2.93 Å beneath it as cut"}, "method": {"name": "r²SCAN+rVV10 on a slab, with HSE06 for the band edges that are marked so", "program": "dft", "known_error": "In our tests on ten faces, ionisation energies were on average 0.4 eV off in HSE06 and 0.8 in r²SCAN, and up to 1.1 and 1.7 too low (MgO), and seven faces' affinities 0.3 and 0.4 eV off on average, and up to 0.9 and 1.2; the surface energy is untested."}, "notes": ["The cut breaks 8.6 Ge–Te (2.94 to 2.97 Å) and 2.9 Ge–S (2.90 Å) bonds per nm², for the two new faces together.", "The slab is bare and stoichiometric. A learned potential (PET-OMat) chose its cut and starting positions, from which r²SCAN+rVV10 relaxed it, with its middle held. A reconstruction may have been missed.", "The values leave out spin–orbit coupling."], "caution": "Some of these results are doubtful; see the notes after them.", "values": {"surface_energy_J_per_m2": null, "ionisation_energy_eV": 4.21, "electron_affinity_eV": 3.81, "ionisation_energy_hse06_eV": 4.27, "electron_affinity_hse06_eV": 3.6, "gap_at_face_eV": 0.4, "tensile_surface_stress_averaged_over_directions_N_per_m": -0.3, "outer_atoms_move_out_from_slab_middle_A": {"Ge": {"least": -0.26, "greatest": -0.12}, "Te": {"least": 0.0, "greatest": 0.11}, "S": -0.22}}, "structure": {"cell": {"a": 7.114, "b": 8.612, "c": 7.163, "beta": 110.44}, "sites": [["Ge", "4g", 0.2469, 0.1478, 0.4915], ["Ge", "4g", 0.2774, 0.3375, 0.0244], ["Te", "2e", 0, 0.3674, 0.25], ["Te", "2e", 0, 0.8782, 0.25], ["Te", "2f", 0.5, 0.622, 0.25], ["S", "2f", 0.5, 0.1541, 0.25]], "relaxed_in": "r²SCAN+rVV10", "starting_structure": "a calculated one from the Alexandria database", "slab": {"atoms": 48, "thickness_A": 17.6, "surface_cell": {"a": 8.14, "b": 8.61, "gamma": 90.0}}}, "ground_state": {"method": "r²SCAN+rVV10", "program": "dft", "energy_above_hull_meV_per_atom": 79, "magnetic_order": "none"}, "notes_on_the_results": {"notes": ["Relaxed in a learned potential, the crystal would itself distort in this face's cell. That may have lowered the surface energy by up to 0.04 J/m², so it isn't given as a value. The slab's free planes may have distorted too, so its other values are less sure.", "The surface stress isn't converged with thickness: a thinner slab gives -0.6 N/m.", "The remaining notes are on the crystal's structure and ground state.", "In r²SCAN+rVV10, a gap as narrow as this crystal's is often half the real one, or less."]}, "run_times": {"this_property": ["The learned potential PET-OMat, first guess at the structure, which DFT may not use (16 atoms): 7 s on 4 vCPUs (Intel Xeon).", "The learned potential PET-OMat, screening and relaxations of candidate slabs, 3 runs (at most 128 atoms): from 54 s (1 face) to 6.3 min (15 faces) on 16 vCPUs (AMD EPYC), summing to 8.7 min.", "r²SCAN+rVV10 relaxation in a fixed cell (32 atoms, 9 k-points, cell with vacuum, 5 steps): 4 s on one H100 GPU.", "r²SCAN+rVV10 relaxation in a fixed cell (32 atoms, 16 k-points, cell with vacuum, 5 steps): 90 s on 4 vCPUs (Intel Xeon 6975P-C).", "r²SCAN+rVV10 single point, 4 runs: from 37 s (16 atoms, 4×4×4 k-mesh) to 2.9 min (32 atoms, 16 k-points, cell with vacuum) on 4 vCPUs, summing to 5.6 min.", "r²SCAN+rVV10 relaxation in a fixed cell, 6 runs (cell with vacuum): from 29 s (32 atoms, 12 k-points, 5 steps) to 69 s (48 atoms, 12 k-points, 5 steps) on 16 vCPUs (AMD EPYC), summing to 4.7 min.", "r²SCAN+rVV10 single point, 11 runs: from 9 s (32 atoms, 9 k-points, cell with vacuum) to 63 s (48 atoms, 16 k-points, cell with vacuum) on 16 vCPUs (AMD EPYC), summing to 4.6 min.", "r²SCAN+rVV10 single point with band energies, 4 runs (48 atoms, 16 k-points, bands at 20 k-points, cell with vacuum): 56 to 91 s each on 16 vCPUs (AMD EPYC), summing to 4.6 min.", "r²SCAN+rVV10 single point with band energies, 2 runs (16 atoms, bands at 1 k-point): 23 s (40 k-points) and 25 s (48 k-points) on 4 vCPUs (AMD EPYC).", "HSE06 single point with band energies (16 atoms, 40 k-points, bands at 9 k-points): 76 s on 32 vCPUs (Intel Xeon).", "HSE06 single point, 4 runs (32 atoms, cell with vacuum): from 53 s (9 k-points) to 1.9 min (6 k-points) on 16 vCPUs (AMD EPYC), summing to 5.4 min.", "Together these used 8.7 vCPU-hours and 4 s of an H100.", "These runs were for 4 cuts of its faces together."]}}